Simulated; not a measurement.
{"formula": "Cs6OCl4", "space_group": "R-3c", "property": "relaxed structure and formation energy", "method": {"name": "r²SCAN+rVV10", "program": "dft", "known_error": "On compounds with a large volume per atom in our tests, it missed measured formation enthalpies by 0.06 eV per atom and volumes by 1.7% on average. Its competing phases and elements may have used one too. Put on one zero, their energies agreed within 0.13 meV per atom in nine of ten, but about one magnetic run in fifty ended in another state."}, "notes": ["A learned potential took the relaxation's first steps, and DFT finished it. No distortion of lower symmetry was looked for, except any that an order of spins or orbitals brings, so the crystal may be unstable against one.", "The hull is built from a list of measured and predicted phases of these elements, in the same method. Most of those were relaxed by a learned potential and then loosely by DFT, which in a few left the potential's cell as it was.", "A label such as Cl1 counts that element's sites, in the structure's order.", "The formation energy is relative to bcc Cs, O₂ molecules and Cl₂ molecules.", "Our list of phases has no other structure of this formula, so none was compared.", "The gap in r²SCAN+rVV10 is typically 20 to 30% too narrow, by our tests."], "structure": {"cell": {"a": 13.091, "c": 16.623}, "sites": [["Cs", "36f", 0.0334, 0.1907, 0.4008], ["O", "6b", 0, 0, 0], ["Cl", "6a", 0, 0, 0.25], ["Cl", "18e", 0.3834, 0, 0.25]], "relaxed_in": "r²SCAN+rVV10", "before_relaxation": {"source": "a measured one from the Crystallography Open Database", "space_group": "R-3c", "cell": {"a": 13.247, "c": 16.58}, "sites": [["Cs", "36f", 0.0324, 0.1887, 0.4002], ["O", "6b", 0, 0, 0], ["Cl", "6a", 0, 0, 0.25], ["Cl", "18e", 0.3812, 0, 0.25]]}}, "values": {"formation_energy_eV_per_atom": -2.03, "energy_above_hull_meV_per_atom": 7, "cohesive_energy_eV_per_atom": 3.19, "band_gap_eV": 2.49, "gap_is_direct": true, "least_direct_gap_eV": 2.49, "density_g_per_cm3": 3.86, "volume_Å3_per_atom": 37.38, "magnetic_order": "none", "dimensions_of_bonding": 3, "is_polar": false, "nearest_neighbours_Å": {"Cs–O": 2.84, "Cs–Cl": 3.41}, "neighbours": {"Cs": "1 O at 2.84 Å and 5 Cl at 3.41 to 3.73 Å [CsOCl₅ octahedron, angles 83 to 108°]", "O": "6 Cs at 2.84 Å", "Cl1": "6 Cs at 3.41 Å", "Cl2": "8 Cs at 3.49 to 3.73 Å"}, "shortest_distances_of_other_pairs_Å": {"Cs–Cs": 4.0}, "lowest_mixture_of_other_formulas": [{"formula": "CsCl", "space_group": "Pm-3m", "share_of_atoms": 0.545, "formation_energy_eV_per_atom": -2.341, "structure_is_from": "the Materials Project"}, {"formula": "Cs3OCl", "space_group": "Pnma", "share_of_atoms": 0.455, "formation_energy_eV_per_atom": -1.672, "structure_is_from": "the Materials Project"}], "energy_above_that_mixture_meV_per_atom": 7}, "measured": ["Measured at an unlisted temperature: a = 13.247 Å and c = 16.580 Å (Zeitschrift für Naturforschung B 56, 209, 2001; COD 7222632). The relaxed volume is 2.1% smaller. In the measured cell, the relaxed fractional coordinates put every atom within 0.03 Å of its measured place.", "Measured: volume 38.18 Å³/atom (diffraction)."], "notes_on_the_results": {"notes": ["The relaxed crystal is itself among the listed phases, one from the Materials Project, and the Materials Project or the COD lists a sample in its space group.", "No moments survive from a start with parallel spins.", "The band gap is direct, at Γ."]}, "run_times": {"relaxation_and_ground_state": ["r²SCAN+rVV10 single point (22 atoms, 3×3×3 k-mesh, spin-polarised): 33 s on 4 vCPUs (Intel Xeon 6975P-C).", "r²SCAN+rVV10 relaxation (22 atoms, 3×3×3 k-mesh, 6 steps): 15 s on 16 vCPUs (Intel Xeon).", "r²SCAN+rVV10 relaxation (22 atoms, 54 k-points, 2 steps): 28 s on 4 vCPUs (Intel Xeon 6975P-C).", "r²SCAN+rVV10 single point with band energies (22 atoms, 3×3×3 k-mesh, bands at 24 k-points): 10 s on 16 vCPUs (AMD EPYC).", "r²SCAN+rVV10 single point with band energies (22 atoms, 3×3×3 k-mesh, bands at 11 k-points): 29 s on 4 vCPUs (Intel Xeon 6975P-C).", "Together these used 13 vCPU-minutes."]}}